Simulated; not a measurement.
{"formula": "Y4UAs5", "space_group": "I4/m", "property": "Bader charges", "method": {"name": "r²SCAN, with Bader's analysis of the density", "program": "our DFT code", "known_error": "In our tests on over 100 crystals, our DFT code's and VASP's mean charges of an element differed by 0.01 e in the median, and by about 0.3 e at most, in perchlorates, where our DFT code's match a calculation with all the electrons."}, "notes": ["A Bader charge is not an oxidation state: in a salt it's usually smaller, and in an alloy it also counts how the atoms share the space.", "Our own script averages the atoms' charges, and gives any maximum of the density on a bond between two like atoms of a non-metal or metalloid to those atoms.", "Electrons between the atoms, as in an electride, count as an atom's unless the density has a maximum there.", "The values leave out spin–orbit coupling.", "The remaining notes are on the crystal's structure and ground state.", "A partly filled 5f shell has several states in r²SCAN, and a calculation can end in one that is up to 0.1 eV per atom above the lowest, with another gap and another ranking of the magnetic orders. In our tests, r²SCAN's volumes for metals with moments on uranium ran from 4% too small to 7% too large.", "DFT can miss strong correlation in the 5f bands of uranium, so the real states at the Fermi level may be quite different.", "r²SCAN can give a metal moments that are too large, or that the real one lacks, and can choose the wrong order."], "caution": "The crystal's structure or ground state is in some doubt; see the notes after the results.", "values": {"mean_charges_e": {"Y": 1.81, "U": 1.7, "As": -1.79}, "mean_basin_volumes_Å3": {"Y": 15.7, "U": 21.9, "As": 32.7}}, "structure": {"cell": {"a": 9.227, "c": 5.836}, "sites": [["Y", "8h", 0.1994, 0.3999, 0], ["U", "2a", 0, 0, 0], ["As", "2b", 0, 0, 0.5], ["As", "8h", 0.0992, 0.7007, 0]], "relaxed_in": "r²SCAN", "starting_structure": "a calculated one from the Alexandria database"}, "ground_state": {"method": "r²SCAN", "program": "our DFT code", "energy_above_hull_meV_per_atom": 6, "magnetic_order": "ferromagnetic"}, "notes_on_the_results": {"notes": ["The remaining notes are on the crystal's structure and ground state.", "The ground state's moments on uranium are the spins alone, without the orbital moments that spin–orbit coupling brings. The real moments on uranium, and their order, may be quite different, and in many such metals they vanish.", "Spin–orbit coupling takes the ground state's density of states at the Fermi level from 0.28 to 0.39 per eV per atom."]}, "run_times": {"this_property": ["Our DFT code, r²SCAN single point with Bader charges (10 atoms, 360 k-points, spin-polarised): 5.0 min on 16 vCPUs (AMD EPYC)."]}}